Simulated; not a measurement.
{"formula": "CsZn4P3", "space_group": "P4/mmm", "property": "orbital make-up of the electronic states", "method": {"name": "r²SCAN, with Löwdin's projections of the states", "program": "our DFT code", "known_error": "In our tests on 61 crystals, our DFT code and VASP agreed within 0.05 eV on a centre and 1 point on a share nine times in ten, but another choice of orbitals often changes a share by 10 to 60% of itself, and typically moves a centre by 0.1 eV, or by 0.3 for an early metal's d and 0.7 for a metal's p."}, "notes": ["Our DFT code projects the states on free atoms' orbitals, made orthogonal by Löwdin's method, and our own script averages over energy, so counts and shares are approximate.", "A shell's centre is the mean energy of the middle 80% of its filled states, over all its element's atoms, and its marks are the means around their 10% and 90% points. Its count includes its share of the bonds, so a formally empty shell has one too.", "In our tests against measurement (in arXiv:1505.05245 and arXiv:2007.11150), r²SCAN put the d states of Zn and Cd 1.6 to 3.2 eV too high.", "Energies are from the valence-band top, and states are counted down to −17 eV. A shell may have gaps between its marks, so its centre is a mean and needn't be a level. Weight in a distant band can pull a mark far out, and the centre too.", "The shares of the highest filled and the lowest empty state are means over any states that are degenerate with them. Those within 0.3 eV can differ, since a flatter band nearby can outweigh that state.", "The empty d shell of Cs isn't projected on, so the other atoms' shares take in part of that weight.", "These states are calculated without spin–orbit coupling, which would split Cs 5p."], "caution": "Some of these results are doubtful; see the notes after them.", "structure": {"cell": {"a": 4.056, "c": 10.421}, "sites": [["Cs", "1a", 0, 0, 0], ["Zn", "4i", 0, 0.5, 0.3491], ["P", "1b", 0, 0, 0.5], ["P", "2h", 0.5, 0.5, 0.227]], "relaxed_in": "r²SCAN", "starting_structure": "a measured one from the Crystallography Open Database"}, "values": {"filled_shells": {"Cs 5p": {"electrons_per_atom": 6.0, "centre_eV": -9.17, "lower_mark_eV": -9.6, "upper_mark_eV": -8.7}, "Zn 3d": {"electrons_per_atom": 10.0, "centre_eV": -7.4, "lower_mark_eV": -7.8, "upper_mark_eV": -6.9}, "P 3p": {"electrons_per_atom": 4.7, "centre_eV": -2.8, "lower_mark_eV": -6.5, "upper_mark_eV": -0.8}}, "shares_within_0.3_eV_of_the_valence_band_top_percent": {"P 3p": 90, "Zn 3d": 6, "the rest": 4}, "shares_within_0.3_eV_of_the_conduction_band_bottom_percent": {"P 3p": 4, "Zn 3d": 1, "the rest": 95}, "shares_of_the_highest_filled_state_percent": {"P 3p": 92, "Zn 3d": 6, "the rest": 2}, "shares_of_the_lowest_empty_state_percent": {"Zn 3d": 1, "the rest": 99}}, "ground_state": {"method": "r²SCAN", "program": "our DFT code", "energy_above_hull_meV_per_atom": 0, "magnetic_order": "none"}, "notes_on_the_results": {"notes": ["The highest energy at which Cs 5p holds most of the states is −8.68 eV, and the next band begins 0.50 eV above that.", "The rest of the states lies in shells that aren't named, such as most elements' outer s, or in no orbital, as between the atoms. At the conduction-band bottom it is so large that the named shells are a poor description. Most metals' empty p shells aren't projected on, so their neighbours' counts and shares take in part of that weight.", "The remaining notes are on the crystal's structure and ground state.", "Learned potentials relaxed some other structures of this formula and put them higher, and DFT didn't calculate them, so one may still be lower.", "In r²SCAN, a gap as narrow as this crystal's is often half the real one, or less."]}, "run_times": {"this_property": ["Our DFT code, r²SCAN single point with density of states (8 atoms, 147 k-points, 1,176-point k-mesh for the density of states): 9 s on 16 vCPUs (AMD EPYC)."]}}